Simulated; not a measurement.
{"formula": "NdMoO4Cl", "space_group": "Pbam", "property": "refractive index and optical absorption", "method": {"name": "r²SCAN by independent particles, moved to HSE06's gap, without excitons, local fields, phonons or spin–orbit coupling", "program": "our DFT code", "known_error": "We have no test with 4f electrons held in the core, and in our tests on 54 other crystals with direct gaps over 1.2 eV, it missed the refractive index measured below the gap by 3% on average."}, "notes": ["The 4f electrons of Nd are held in the core, so every transition from or to them is missing, and the real crystal can absorb light below these onsets.", "The onsets share the error of HSE06's gap. In our tests on 25 oxides of early transition metals to which it gave 2 to 4 eV, HSE06 missed the measured gap, mostly an edge of absorption, by 0.4 eV on average, and was usually too wide.", "Coordinates of k are in the reciprocal axes of the conventional cell.", "The remaining notes are on the crystal's structure and ground state.", "Nd is calculated as trivalent, with its 4f electrons held in the core, so their moment and levels are left out. Its PAW file is pslibrary's, regenerated with an added f projector that was set by agreement with VASP.", "The gap in r²SCAN is usually too narrow, but the 4f levels that are left out, above all Pr's and Tb's, can really lie inside a wide gap, and make the real one narrower still."], "structure": {"cell": {"a": 6.964, "b": 20.019, "c": 7.475}, "sites": [["Nd", "4g", 0.0257, 0.1116, 0], ["Nd", "4h", 0.2294, 0.8604, 0.5], ["Mo", "4g", 0.0821, 0.318, 0], ["Mo", "4h", 0.2114, 0.0681, 0.5], ["O", "4g", 0.0413, 0.2319, 0], ["O", "4g", 0.1394, 0.6418, 0], ["O", "4h", 0.0587, 0.6026, 0.5], ["O", "4h", 0.2261, 0.9809, 0.5], ["O", "8i", 0.0693, 0.0965, 0.316], ["O", "8i", 0.2292, 0.3436, 0.1838], ["Cl", "4g", 0.244, 0.9917, 0], ["Cl", "4h", 0.045, 0.2425, 0.5]], "relaxed_in": "r²SCAN", "starting_structure": "a calculated one from the Materials Project"}, "values": {"refractive_index_at_long_wavelengths": 1.92, "electronic_permittivity": 3.71, "refractive_index_at_589_nm": 1.97, "refractive_index_at_589_nm_by_polarisation": {"along a": 2.01, "along b": 2.01, "along c": 1.88}, "birefringence_at_long_wavelengths": 0.119, "birefringence_at_589_nm": 0.131, "abbe_number": 29, "onset_of_direct_absorption_at_1_per_μm_eV": 4.49, "onset_above_band_gap_eV": 0.69, "onset_of_direct_absorption_at_10_per_μm_eV": 5.2, "direct_absorption_at_589_nm_per_μm": 0, "efficiency_of_an_ideal_solar_cell_0.5_μm_thick_by_direct_absorption_percent": 0.0}, "ground_state": {"method": "r²SCAN", "program": "our DFT code", "energy_above_hull_meV_per_atom": 0, "magnetic_order_without_4f_moments": "none"}, "notes_on_the_results": {"notes": ["Every transition is moved up by 0.90 eV, which makes the least direct gap 4.10 eV, as in HSE06. The band gap in HSE06 is 3.80 eV, and without phonons nothing is absorbed between the two.", "The transition across r²SCAN's least direct gap, at a point near k = (0.09, 0, 0), is forbidden or nearly so: its Kane energy 2|p|²/m is under 0.01 eV. The first transition at that point whose mean Kane energy is 1 eV or more lies 1.50 eV higher.", "Direct absorption that is under 1 per μm, but can still matter in a thick piece, begins at the least direct gap of 4.10 eV.", "The polarisations' onsets lie close together: their spread, from where one reaches 1 per μm to where all do, is 0.06 eV.", "Up to 11 eV, the mean ε₂, smoothed by 0.1 eV, has peaks of 4.7 at 6.1 eV and 5.9 at 9.2 eV."]}, "run_times": {"this_property": ["Our DFT code, HSE06 single point with band energies (56 atoms, 9 k-points, bands at 8 k-points): 12 min on 32 vCPUs (AMD EPYC).", "Our DFT code, r²SCAN single point with independent-particle optics (56 atoms, 18 k-points, 507 bands, k·p interpolation between the k-points): 2.3 min on 16 vCPUs (AMD EPYC).", "Our DFT code, r²SCAN single point with independent-particle optics (56 atoms, 18 k-points, 1 k-point for the optics, 177 empty bands): 69 s on 16 vCPUs (AMD EPYC).", "Together these used 7.4 vCPU-hours."]}}